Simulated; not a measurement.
{"material": "amorphous Hf₈₈Y₁₂ oxide", "family": "amorphous high-κ oxides", "design": {"base": "Hf", "second": "Y", "second_percent": 12, "third": null, "third_percent": 0, "fourth": null, "fourth_percent": 0, "nitrogen": 0}, "nominal_atomic_percent": {"Hf": 29.93, "O": 65.99, "Y": 4.08}, "method": "One cell of this glass, which learned potentials quenched from the melt and DFT then relaxed. One cell's values scatter about the glass's. Springs kept the hot anions from pairing. So fast a quench leaves more disorder than a real glass has, and the composition may really crystallise or unmix. VASP then calculated the cells in r²SCAN+rVV10 at one k-point, without spin. A learned potential proposes how the ions follow a strain or a field, and directions in which it slides are pinned. That can leave one cell's modulus a fifth too high. The moduli are Voigt's averages, an upper bound. Neighbours are counted within 1.32 times the cation's usual distance to its three nearest anions, and their means are over the cations. The mean bond length averages each kind of bond's median. The formation energy is from the elements' crystals and molecules, with no correction. The electrons' responses are plain r²SCAN's. The spectrum is of independent electrons on a finer mesh, with the empty bands raised by HSE06's shift. Tauc's line is fitted where α is 30,000 to 200,000 per cm, and no gap is given where it ends well below the cells' lowest transitions. The index is at 633 nm, from ε∞ in a finite field, with that spectrum's dispersion.", "check_against_measurements": {"summary": "Against measurements on dense films and bulk glasses of oxides and oxynitrides, this method's mean error, and its root-mean-square error in a change, were: density 1% low and 5% (45 cases); Young's modulus 18% low and 21% (29 cases); index 1% high and 3% (34 cases); dielectric constant κ 3% low and 37% (76 cases); Tauc gap 13% low and 23% (31 cases, and 1 with no value). Over amorphous materials of all sorts, they were 1% high and 2% for 50 bond lengths, and 1% high and 13% for 53 coordination numbers. No formation energy or thermal conductivity was compared.", "properties": {"density": {"bar": "met", "least_change_taken_as_resolved": "12%"}, "Young's modulus": {"bar": "missed, with an error in a change of 21% (23% among films), against a bar of 11% and 64% for predicting no change", "least_change_taken_as_resolved": "26%"}, "refractive index": {"bar": "missed, with an error in a change of 4.1% among films, against a bar of 3.5% and 19% for predicting no change", "least_change_taken_as_resolved": "7%"}, "dielectric constant κ": {"bar": "missed, with an error in a change of 37% (45% among films), against a bar of 15% and 90% for predicting no change", "least_change_taken_as_resolved": "57%"}, "Tauc gap": {"bar": "missed, with an error in a change of 23%, against a bar of 9% and 39% for predicting no change", "least_change_taken_as_resolved": "26%"}, "mean bond length": {"bar": "missed, with an error in a change of 2.7% among films, against a bar of 2% and 22% for predicting no change", "least_change_taken_as_resolved": "4%"}, "mean coordination number": {"bar": "missed, with an error in a change of 13% (15% among films), against a bar of 10% and 69% for predicting no change", "least_change_taken_as_resolved": "17%"}}}, "atoms_in_the_cell": {"Hf": 30, "O": 66, "Y": 4}, "density_g_per_cm3": 8.668, "youngs_modulus_gpa": 124.51, "mean_coordination": 6.265, "mean_bond_length_angstrom": 2.118, "formation_energy_ev_per_atom": -3.738, "static_dielectric_constant": 16.843, "refractive_index": 2.042, "tauc_gap_ev": 5.679, "bulk_modulus_gpa": 113.046, "shear_modulus_gpa": 47.291, "electronic_dielectric_constant": 4.053, "hse06_gap_between_levels_at_gamma_ev": 5.682, "failures": [], "structure_from_the_learned_potential": {"cubic_cell_side_angstrom": 10.921, "positions_angstrom": {"Hf": [[0.547, 1.037, 9.858], [8.795, 7.652, 2.421], [5.25, 10.591, 3.381], [3.53, 1.84, 9.073], [9.526, 4.74, 3.679], [2.772, 5.693, 6.939], [10.557, 10.417, 2.796], [1.448, 6.931, 2.224], [2.308, 10.435, 1.283], [10.515, 0.232, 6.403], [4.696, 9.984, 10.166], [9.839, 6.003, 7.248], [6.629, 4.755, 2.586], [9.038, 2.618, 0.485], [7.847, 5.992, 10.082], [4.254, 7.42, 4.675], [3.468, 4.623, 3.216], [0.291, 7.684, 5.08], [0.805, 2.824, 2.462], [6.067, 3.889, 7.219], [3.358, 1.959, 5.595], [2.528, 7.412, 10.042], [7.554, 0.219, 8.734], [8.971, 3.174, 8.226], [5.467, 7.832, 7.724], [5.606, 2.029, 0.857], [4.513, 4.843, 9.73], [7.783, 10.37, 1.039], [0.398, 3.271, 6.01], [5.056, 7.443, 1.429]], "O": [[3.87, 0.402, 4.507], [9.69, 2.108, 6.595], [9.155, 0.905, 2.023], [0.452, 10.826, 8.19], [10.513, 5.107, 5.346], [3.394, 8.789, 0.553], [6.916, 7.235, 8.85], [1.254, 8.41, 8.956], [4.188, 0.431, 1.565], [7.16, 2.214, 7.907], [9.821, 8.757, 3.885], [7.317, 9.01, 2.81], [4.498, 8.718, 3.118], [6.58, 6.103, 0.99], [0.946, 7.169, 0.322], [8.926, 7.052, 0.545], [6.689, 10.916, 4.774], [5.984, 8.077, 5.759], [2.113, 7.316, 4.174], [10.562, 6.549, 3.096], [9.847, 3.897, 1.91], [5.253, 0.994, 9.951], [6.022, 9.244, 0.566], [2.796, 0.115, 10.126], [1.246, 0.779, 2.587], [5.143, 2.975, 5.724], [2.675, 5.663, 8.989], [4.98, 3.53, 2.484], [10.541, 2.88, 4.087], [0.952, 6.633, 6.778], [4.534, 6.726, 10.473], [9.363, 7.542, 6.079], [2.554, 2.924, 3.846], [8.009, 6.095, 3.404], [6.043, 9.854, 8.489], [2.278, 3.804, 6.463], [9.517, 9.347, 1.402], [4.933, 5.79, 7.502], [3.671, 5.475, 5.039], [8.624, 10.476, 7.141], [6.563, 0.834, 2.314], [9.528, 6.731, 9.022], [0.753, 9.466, 5.828], [8.065, 4.755, 7.192], [8.46, 9.919, 10.053], [7.445, 1.208, 10.866], [1.703, 2.442, 9.179], [9.623, 0.151, 4.543], [9.523, 1.613, 9.47], [3.335, 6.322, 1.806], [3.459, 0.785, 7.36], [7.19, 3.361, 1.203], [0.567, 10.422, 0.248], [3.471, 7.775, 6.517], [0.201, 2.262, 0.584], [3.874, 8.675, 8.838], [6.413, 4.578, 9.394], [5.28, 6.184, 3.262], [7.767, 3.688, 3.963], [1.564, 4.731, 2.4], [1.234, 1.401, 5.875], [4.148, 3.212, 10.839], [4.361, 3.431, 8.205], [10.68, 4.174, 7.761], [8.905, 4.137, 10.052], [1.252, 9.066, 2.414]], "Y": [[8.025, 1.53, 3.969], [10.27, 8.494, 10.228], [7.955, 9.201, 5.294], [2.276, 9.657, 7.49]]}}, "structure_relaxed_by_dft": {"cubic_cell_side_angstrom": 10.904, "positions_angstrom": {"Hf": [[0.564, 1.02, 9.848], [8.777, 7.634, 2.412], [5.263, 10.569, 3.364], [3.515, 1.859, 9.065], [9.511, 4.732, 3.677], [2.768, 5.687, 6.924], [10.544, 10.39, 2.778], [1.448, 6.893, 2.216], [2.304, 10.41, 1.311], [10.493, 0.222, 6.394], [4.67, 9.985, 10.159], [9.839, 5.996, 7.232], [6.616, 4.748, 2.579], [9.032, 2.604, 0.483], [7.848, 5.972, 10.059], [4.257, 7.409, 4.669], [3.466, 4.623, 3.217], [0.289, 7.674, 5.048], [0.806, 2.818, 2.46], [6.071, 3.885, 7.219], [3.355, 1.943, 5.597], [2.517, 7.405, 10.025], [7.523, 0.233, 8.723], [8.98, 3.161, 8.216], [5.445, 7.833, 7.729], [5.599, 2.034, 0.847], [4.502, 4.853, 9.705], [7.768, 10.354, 1.038], [0.406, 3.257, 6.003], [5.052, 7.438, 1.418]], "O": [[3.873, 0.397, 4.488], [9.675, 2.099, 6.582], [9.148, 0.898, 2.002], [0.43, 10.783, 8.189], [10.503, 5.086, 5.341], [3.385, 8.776, 0.559], [6.903, 7.22, 8.836], [1.242, 8.396, 8.932], [4.2, 0.42, 1.54], [7.149, 2.216, 7.907], [9.789, 8.738, 3.872], [7.284, 9.002, 2.794], [4.483, 8.704, 3.108], [6.577, 6.095, 0.982], [0.937, 7.186, 0.331], [8.922, 7.025, 0.539], [6.687, 0.003, 4.762], [5.977, 8.059, 5.759], [2.125, 7.277, 4.161], [10.536, 6.538, 3.088], [9.833, 3.87, 1.915], [5.25, 0.998, 9.916], [6.007, 9.236, 0.556], [2.764, 0.153, 10.143], [1.251, 0.778, 2.595], [5.134, 2.968, 5.72], [2.668, 5.665, 8.971], [4.963, 3.521, 2.456], [10.523, 2.867, 4.083], [0.952, 6.631, 6.749], [4.534, 6.734, 10.448], [9.35, 7.52, 6.05], [2.547, 2.922, 3.848], [7.986, 6.088, 3.4], [6.019, 9.833, 8.486], [2.284, 3.799, 6.439], [9.491, 9.316, 1.397], [4.918, 5.786, 7.521], [3.7, 5.464, 5.046], [8.599, 10.463, 7.13], [6.563, 0.848, 2.306], [9.511, 6.728, 9.002], [0.747, 9.452, 5.803], [8.065, 4.751, 7.195], [8.437, 9.909, 10.038], [7.427, 1.211, 10.84], [1.675, 2.442, 9.117], [9.619, 0.147, 4.528], [9.508, 1.597, 9.462], [3.327, 6.289, 1.769], [3.463, 0.782, 7.358], [7.193, 3.354, 1.206], [0.552, 10.401, 0.296], [3.465, 7.763, 6.514], [0.223, 2.257, 0.576], [3.844, 8.67, 8.838], [6.403, 4.563, 9.379], [5.257, 6.175, 3.241], [7.747, 3.694, 3.97], [1.546, 4.73, 2.424], [1.241, 1.384, 5.885], [4.129, 3.202, 10.806], [4.347, 3.438, 8.184], [10.672, 4.169, 7.75], [8.895, 4.124, 10.039], [1.248, 9.037, 2.44]], "Y": [[8.032, 1.539, 3.959], [10.246, 8.489, 10.202], [7.94, 9.182, 5.291], [2.266, 9.639, 7.463]]}}, "run_times": ["melt and quench on the learned potential PET-MAD-S 1.6, 6 runs (100 atoms): 3,780 to 5,684 s each on 4 vCPUs (Intel Xeon).", "r²SCAN+rVV10 relaxation in VASP, 6 runs (100 atoms): 290 to 1,684 s each on 16 vCPUs (AMD EPYC, Intel Xeon).", "r²SCAN response to a field in VASP, 4 runs (100 atoms): 1,002 to 2,289 s each on 16 vCPUs (AMD EPYC, Intel Xeon).", "r²SCAN+rVV10 force constants in VASP, 4 runs (100 atoms): 783 to 890 s each on 16 vCPUs (AMD EPYC, Intel Xeon).", "r²SCAN+rVV10 elastic constants in VASP, 6 runs (100 atoms): 756 to 1,644 s each on 16 vCPUs (AMD EPYC, Intel Xeon).", "HSE06 levels in VASP, 4 runs (100 atoms): 243 to 394 s each on 16 vCPUs (AMD EPYC, Intel Xeon).", "r²SCAN optical spectrum in VASP, 4 runs (100 atoms): 603 to 820 s each on 16 vCPUs (AMD EPYC, Intel Xeon)."]}